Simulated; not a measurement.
{"formula": "Ba0.1Sr0.9MoO4", "space_group": "I4_1/a", "property": "random alloy", "of": {"alloy": "Ba1-xSrxMoO4", "x": 0.9}, "method": {"name": "r²SCAN on a special quasirandom cell of 120 atoms, at 0 K and without the entropy of mixing; the gap is HSE06's without spin–orbit coupling, self-consistent on one k-point, plus what a dense mesh adds in the end members, and with degenerate band edges averaged", "program": "The DFT code, and icet 4.0 for the arrangement"}, "notes": ["A point with no name holds a band edge of an end member, and in the alloy may lie on a valley's slope.", "In our tests two codes' mixing energies differed by up to 1.3 meV per atom, which here would be 0.09 eV in the interaction parameter.", "The cell holds only 2 Ba atoms, so it is a rough stand-in for a random alloy, above all for the bowing.", "The distances are means over each shared site's 8 nearest atoms.", "The formation energy is relative to fcc Sr (ferromagnetic in r²SCAN, unlike the real metal; the moments lower that metal by about 8 meV per Sr atom), bcc Ba, bcc Mo and O₂ molecules.", "Coordinates of k are in the reciprocal axes of the conventional cell."], "values": {"band_gap_eV": 5.27, "band_gap_with_spin_orbit_eV": 5.27, "gap_type": "direct", "valence_top_at": "Γ", "conduction_bottom_at": "Γ", "gaps_to_the_conduction_edge_at_other_points_eV": {"near k = (0.38, 0.36, 1)": 5.5}, "bowing_at_this_x_eV": 0.09, "end_members_gaps_in_this_structure_eV": {"BaMoO4": 5.59, "SrMoO4": 5.25}, "mixing_energy_meV_per_atom": 2.5, "interaction_parameter_eV_per_shared_site": 0.167, "formation_energy_eV_per_atom": -2.768, "density_g_per_cm3": 4.71, "volume_Å3_per_atom": 14.83, "volume_above_vegards_law_percent": 0.0, "mean_nearest_neighbour_distances_Å": {"Ba–O": 2.71, "Sr–O": 2.61}}, "structure": {"origin_choice": 2, "cell": {"a": 5.432, "c": 12.066}, "sites": [[{"Ba": 0.1, "Sr": 0.9}, "4a", 0, 0.25, 0.125], ["Mo", "4b", 0, 0.25, 0.625], ["O", "16f", 0.1361, 0.0142, 0.7061]], "relaxed_in": "r²SCAN", "starting_structure": "one between the relaxed BaMoO4 and SrMoO4, both begun in the structure of BaMoO4, which is a measured one from the Crystallography Open Database"}, "ground_state": {"method": "r²SCAN", "program": "dft", "energy_above_hull_meV_per_atom": 3}, "notes_on_the_results": {"notes": ["The structure is the supercell's average, in BaMoO4's symmetry, and the atoms lie up to 0.13 Å from its sites. A learned potential took the relaxation's first steps, and DFT finished it."], "on_the_method": {"known_error": "In our tests on 35 oxides of early transition metals to which it gave over 4 eV, HSE06's gap was always wider than the measured one, mostly an edge of absorption, by 1.0 eV on average."}}, "run_times": {"this_property": ["r²SCAN single point, 2 runs (12 atoms): 10 s (4×4×4 k-mesh, spin-polarised) and 10 s (200 k-points) on 4 vCPUs (Intel Xeon).", "r²SCAN relaxation (12 atoms, 4×4×4 k-mesh, 5 steps): 11 s on 4 vCPUs (Intel Xeon).", "r²SCAN single point with band energies, 2 runs (12 atoms, 4×4×4 k-mesh): 8 s (bands at 3 k-points) and 12 s (bands at 44 k-points) on 4 vCPUs (Intel Xeon).", "The learned potential PET-MAD, first guess at the structure, which DFT may not use (12 atoms): 14 s on 4 vCPUs (AMD EPYC).", "r²SCAN single point, 4 runs (12 atoms): from 8 s (200 k-points) to 10 s (80 k-points) on 4 vCPUs (AMD EPYC), summing to 38 s.", "r²SCAN relaxation (12 atoms, 75 k-points, 5 steps): 9 s on 4 vCPUs (AMD EPYC).", "r²SCAN relaxation (120 atoms, 2×2×2 k-mesh, 4 steps): 77 s on 16 vCPUs (AMD EPYC).", "r²SCAN single point with band energies, 4 runs (12 atoms): from 5 s (10 k-points, bands at 2 k-points) to 11 s (75 k-points, bands at 49 k-points) on 4 vCPUs (AMD EPYC), summing to 29 s.", "r²SCAN single point with band energies (120 atoms, 1 k-point, bands at 5 k-points): 43 s on 16 vCPUs (AMD EPYC).", "The learned potential PET-MAD, relaxations of the shaken end members, with the choice of their supercell (120 atoms): 62 s on 4 vCPUs (AMD EPYC).", "HSE06 single point with band energies, 4 runs (12 atoms, bands at 2 k-points): from 11 s to 23 s (both of those: 32 k-points) on 16 vCPUs (AMD EPYC), summing to 66 s.", "icet and the learned potential PET-MAD, search for a special quasirandom structure, and its relaxation to start DFT from (120 atoms): 33 s on 4 vCPUs (AMD EPYC).", "r²SCAN+SOC single point with band energies, 2 runs (12 atoms, 10 k-points, bands at 2 k-points): 10 to 11 s each on 4 vCPUs (AMD EPYC).", "HSE06 single point with unfolded bands (120 atoms, 1 k-point, bands at 2 k-points): 38 min on 16 vCPUs (AMD EPYC).", "Together these used 11 vCPU-hours.", "Its runs, timed or not, include those on its pure end members."]}}